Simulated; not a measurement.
{"formula": "Ba2ZrTiO6", "space_group": "Fm-3m", "property": "barrier to an ion's migration", "of": {"ion": "Ba", "charge": 2, "mechanism": "vacancy", "path": "the easiest"}, "method": {"name": "r²SCAN in a supercell, on paths from nudged elastic bands in the learned potential PET-MAD", "program": "The DFT code, with UPET 0.3.1 and ASE 3.30 for the paths", "known_error": "For doubly charged ions in crystals without moments we have compared only four barriers with measurements, which plain r²SCAN missed by 0.1 to 0.3 eV, three of them too low; the highest of those barriers is about 2.7 eV."}, "notes": ["The barrier is the least energy, above the lowest form of one isolated vacancy, at which the hops that were found join into an endless path. The energy to make the vacancy, its binding to other defects, and zero-point motion are left out.", "The supercell has 80 atoms and repeats every 11.6 Å, with the crystal's lattice held. The vacancy is made by removing Ba²⁺, against a uniform background charge, so no polaron goes with it.", "The potential's own values and the size corrections come from structures that the learned potential PET-MAD relaxed and DFT didn't. The potential was trained on r²SCAN, and has no notion of charge.", "Each energy has its own size correction, for the strain between the defect and its periodic copies, which the potential finds in a cell of 320 atoms. By a sum over point charges, the charge's interaction with its copies makes the barrier too high by about 0.8 eV divided by the static permittivity, which wasn't calculated.", "Fixed settings of the search for hops, unless a run says otherwise: BFGS relaxes the defect's forms to 0.015 eV/Å or for 150 steps, whichever comes first. A band starts with 5 to 9 images between its ends, and has springs of 1 eV/Å² and the improved tangent. FIRE moves it to 0.3 eV/Å or for 25 steps, and then, with its top image climbing and looser limits for the others, to 0.04 eV/Å or for 80 steps. A band that passes a resting place is split there. A top image that hasn't settled is then moved on its own, by BFGS. A hop is given up if its ends relax to other places, if over 0.12 eV/Å is left on its top image, or if an atom jumps over 2.2 Å between images. In a larger cell BFGS relaxes each form and saddle to 0.01 eV/Å or for 110 steps, with a saddle kept from moving along its band. Any band still running 120 minutes into the search is stopped, and so is any relaxation at 180 minutes.", "Fixed settings of DFT's correction of a hop: it takes up to 10 quasi-Newton steps, which start from the potential's force constants and move no atom over 0.2 Å. They end once the next is predicted to change the energy by under 0.02 eV, or 0.06 after the last that is allowed, and that change is added. A saddle whose first forces reach 0.15 eV/Å (rms) is also tested by a step off it, if any step is left.", "The remaining notes are on the crystal's structure and ground state.", "The gap in r²SCAN is typically 20 to 30% too narrow, by our tests."], "caution": "Some of these results are doubtful; see the notes after them.", "structure": {"cell": {"a": 8.191}, "sites": [["Ba", "8c", 0.25, 0.25, 0.25], ["Zr", "4a", 0, 0, 0], ["Ti", "4b", 0.5, 0.5, 0.5], ["O", "24e", 0.2573, 0, 0]], "relaxed_in": "r²SCAN", "starting_structure": "a calculated one from the Open Quantum Materials Database"}, "values": {"barrier_eV": 4.83, "path_crosses_the_crystal": "in all three directions", "hops_calculated_in_DFT": [{"between": "two Ba sites", "length_Å": 4.1, "direction": "along ⟨100⟩", "saddle_above_the_lowest_form_eV": 4.83}], "neighbours_of_the_moving_ion": {"at_the_limiting_saddle": "4 O at 2.41 Å and 2 Zr at 3.06 Å", "nearest_other_atom_there": "Ti at 3.10 Å", "nearest_O_there_had_they_not_moved": "2.02 to 2.08 Å", "nearest_O_when_it_is_on_its_lattice_site": "12 at 2.90 Å"}, "size_correction_in_the_barrier_eV": -0.16, "by_the_learned_potential_alone": {"barrier_eV": 4.8, "energies_along_the_limiting_hop_without_size_correction_eV": [0.0, 0.59, 2.0, 3.8, 4.96, 4.03, 2.22, 0.65, 0.0], "limiting_hop_bows_by_Å": 0.0}}, "ground_state": {"method": "r²SCAN", "program": "dft", "energy_above_hull_meV_per_atom": 1, "magnetic_order": "none"}, "notes_on_the_results": {"notes": ["For the vacancy, DFT's energy is that of a structure which the potential relaxed and DFT didn't, since DFT's forces on it were already small.", "On the potential's vacancy and saddle, r²SCAN found forces of 0.09 eV/Å (rms). Relaxing the saddle in r²SCAN moved atoms by up to 0.04 Å. That took 1 step for the saddle.", "The potential's own barrier is rough, as any over 3 eV is, since a potential learns few cells that are so squeezed.", "In the supercell the potential has 4.96 eV for the saddle that limits its own easiest path, and on the same structures, with no atom moved, a second potential, PET-OMat, has 4.97 eV.", "The search follows a limited number of forms and hops, and can miss a lower path. Of 2 candidate hops, 1 was followed to a saddle."]}, "run_times": {"this_property": ["The learned potential PET-MAD, relaxations and nudged elastic bands for a vacancy's hops (79 atoms, at least 1 path, minima and saddles relaxed again with 319 atoms): 2.8 min on 16 vCPUs (AMD EPYC).", "The learned potential PET-MAD, finite-difference Hessian to precondition DFT's steps, 2 runs (79 atoms): 2.3 to 2.4 min each on 4 vCPUs (AMD EPYC).", "r²SCAN single point, 3 runs (79 atoms, 1 k-point, charged cell): 20 to 30 s each on 4 vCPUs (AMD EPYC), summing to 76 s.", "Together these used 69 vCPU-minutes."]}}